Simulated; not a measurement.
{"formula": "LaBiO4", "space_group": "C2/c", "property": "surface energy and band edges", "of": {"face": "(0 2 1)", "termination": "half a plane of O, with O at 1.29 Å, half a plane of O at 1.55 Å and O at 2.14 Å beneath it as cut"}, "method": {"name": "r²SCAN on a slab, with HSE06 for the band edges that are marked so", "program": "dft", "known_error": "In our tests on ten faces, ionisation energies were on average 0.4 eV off in HSE06 and 0.8 in r²SCAN, and up to 1.1 and 1.7 too low (MgO), and seven faces' affinities 0.3 and 0.4 eV off on average, and up to 0.9 and 1.2; the surface energy is untested."}, "notes": ["The band edges are the crystal's own, and leave out the face's states in the gap.", "The cut isn't flat, but goes round some atoms.", "The cut breaks 11.3 Bi–O (2.10 to 2.32 Å) and 7.6 La–O (2.44 to 2.73 Å) bonds per nm², for the two new faces together.", "The slab is bare and stoichiometric. A learned potential (PET-OMat) chose its cut and starting positions, from which r²SCAN relaxed it, with its middle held. A reconstruction may have been missed.", "The remaining notes are on the crystal's structure and ground state.", "The gap in r²SCAN is typically 20 to 30% too narrow, by our tests."], "caution": "Some of these results are doubtful; see the notes after them.", "structure": {"cell": {"a": 7.433, "b": 11.575, "c": 5.333, "beta": 128.98}, "sites": [["La", "4e", 0, 0.139, 0.25], ["Bi", "4e", 0, 0.5952, 0.25], ["O", "8f", 0.159, 0.2882, 0.6624], ["O", "8f", 0.2306, 0.4706, 0.2215]], "relaxed_in": "r²SCAN", "starting_structure": "a calculated one from the Open Quantum Materials Database", "slab": {"atoms": 72, "thickness_A": 20.2, "surface_cell": {"a": 7.13, "b": 7.43, "gamma": 92.9}}}, "values": {"surface_energy_J_per_m2": 0.72, "ionisation_energy_eV": 6.41, "electron_affinity_eV": 4.96, "ionisation_energy_hse06_eV": 7.24, "electron_affinity_hse06_eV": 4.79, "gap_at_face_eV": 0.78, "filled_surface_states_above_valence_top_eV": 0.67, "tensile_surface_stress_averaged_over_directions_N_per_m": 0.6, "outer_atoms_move_out_from_slab_middle_A": {"O": -1.22}}, "ground_state": {"method": "r²SCAN", "program": "dft", "energy_above_hull_meV_per_atom": 18, "magnetic_order": "none"}, "notes_on_the_results": {"notes": ["Relaxing forms new O–O bonds of 1.41 Å.", "It moves O atoms by up to 2.9 Å, so the values are of a face that has rearranged, and may no longer end as it was cut.", "The values leave out spin–orbit coupling, which takes the crystal's gap from 1.45 to 1.48 eV, and can move both band edges.", "The remaining notes are on the crystal's structure and ground state.", "The crystal lies 18 meV per atom above another structure of this formula, one from our own calculations in space group P2_1/c."]}, "run_times": {"this_property": ["The learned potential PET-OMat, first guess at the structure, which DFT may not use (12 atoms): 8 s on 4 vCPUs (AMD EPYC).", "The learned potential PET-OMat, screening and relaxations of candidate slabs, 3 runs (at most 128 atoms): from 53 s (1 face) to 6.7 min (13 faces) on 16 vCPUs, summing to 9.1 min.", "r²SCAN relaxation in a fixed cell, 6 runs (9 k-points, cell with vacuum): from 9 s (36 atoms, 5 steps) to 68 s (72 atoms, 10 steps) on 16 vCPUs (AMD EPYC), summing to 3.0 min.", "r²SCAN single point, 9 runs: from 14 s (48 atoms, 4 k-points, cell with vacuum) to 3.5 min (60 atoms, 80 k-points, cell with vacuum) on 16 vCPUs (AMD EPYC), summing to 6.8 min.", "r²SCAN single point, 6 runs: from 10 s (12 atoms, 72 k-points) to 30 s (36 atoms, 6 k-points, cell with vacuum) on 4 vCPUs (AMD EPYC), summing to 1.9 min.", "r²SCAN single point with band energies, 3 runs (cell with vacuum): from 35 s (36 atoms, 16 k-points, bands at 38 k-points) to 57 s (72 atoms, 9 k-points, bands at 20 k-points) on 16 vCPUs (AMD EPYC), summing to 2.4 min.", "r²SCAN single point with band energies, 2 runs (12 atoms, bands at 1 k-point): 11 s (90 k-points) and 11 s (45 k-points) on 4 vCPUs (AMD EPYC).", "HSE06 single point with band energies (12 atoms, 90 k-points, bands at 1 k-point): 37 s on 16 vCPUs (AMD EPYC).", "HSE06 single point, 3 runs (cell with vacuum): from 5.6 min (24 atoms, 9 k-points) to 42 min (48 atoms, 4 k-points) on 16 vCPUs (AMD EPYC), summing to 58 min.", "Together these used 21 vCPU-hours.", "These runs were for 4 cuts of its faces together."]}}